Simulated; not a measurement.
{"formula": "PbPtH2F8", "space_group": "C2/m", "property": "electric field gradients and quadrupole couplings", "method": {"name": "r²SCAN+rVV10", "program": "dft", "known_error": "In our tests on 74 crystals, 83 quadrupole couplings of various elements lay typically 10% from the measured ones, and within 25% four times in five, though small ones can be far off."}, "notes": ["The gradients are for atoms at rest. Vzz is the tensor's principal value of largest size. A coupling is the size of eQVzz/h, for the isotope's tabulated quadrupole moment Q (Stone, IAEA, INDC(NDS)-0833, 2021). A site's number counts its element's sites in the structure's order.", "Spin–orbit coupling is left out, which can move the gradients at and beside Pb and Pt. In our tests it moved some heavy elements' by next to nothing, and Bi's in Bi₂Se₃ by over half.", "We haven't compared a gradient at Pb with measurement, so the known error doesn't cover it.", "Our tests had no ²H.", "The remaining notes are on the crystal's structure and ground state.", "In our tests on compounds of Rh, Ir, Pd, Pt or Au with oxygen or a halogen, the gap in r²SCAN+rVV10 was typically 30 to 50% narrower than HSE06's, which may itself be too wide.", "With spin–orbit coupling a gap in r²SCAN+rVV10 is usually too narrow, so it needn't be nearer the real one than the gap without."], "caution": "Some of these results are doubtful; see the notes after them.", "structure": {"cell": {"a": 8.287, "b": 5.271, "c": 7.111, "beta": 101.71}, "sites": [["Pb", "2a", 0, 0, 0], ["Pt", "2c", 0, 0, 0.5], ["H", "4i", 0.2899, 0, 0.7688], ["F", "4i", 0.2389, 0, 0.5684], ["F", "4i", 0.3098, 0, 0.9128], ["F", "8j", -0.0098, 0.2443, 0.2935]], "relaxed_in": "r²SCAN+rVV10", "starting_structure": "a calculated one from the Alexandria database"}, "values": {"sites": {"Pb": {"Vzz_1e21_V_per_m2": -34.1, "asymmetry": 0.5}, "Pt": {"Vzz_1e21_V_per_m2": null}, "H": {"Vzz_1e21_V_per_m2": 1.99, "asymmetry": 0.03, "Vzz_axis": "towards a neighbouring F", "isotope": "2H", "quadrupole_coupling_size_MHz": 0.137, "highest_NQR_line_MHz": 0.104}, "F1": {"Vzz_1e21_V_per_m2": 20.0, "asymmetry": 0.48}, "F2": {"Vzz_1e21_V_per_m2": 16.3, "asymmetry": 0.02}, "F3": {"Vzz_1e21_V_per_m2": 20.3, "asymmetry": 0.18}}}, "ground_state": {"method": "r²SCAN+rVV10", "program": "dft", "energy_above_hull_meV_per_atom": 77, "magnetic_order": "none"}, "notes_on_the_results": {"notes": ["In 10²¹ V/m², Vzz comes out as +3.95 (asymmetry 0.98) at Pt. That isn't given as a value, since it's what is left of large parts that cancel, on which our codes have disagreed.", "Where the asymmetry is near 1, Vzz's sign and axis say little."]}, "run_times": {"this_property": ["r²SCAN+rVV10 single point with electric field gradients (12 atoms, 288 k-points): 27 s on 16 vCPUs (Intel Xeon)."]}}